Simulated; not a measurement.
{"formula": "K2Na2W3MoO12", "space_group": "Amm2", "property": "orbital make-up of the electronic states", "method": {"name": "r²SCAN+U (U = 3 eV on W and 2.7 eV on Mo), with Löwdin's projections of the states", "program": "our DFT code", "known_error": "In our tests on eleven compounds of Cr to Ni, VASP's U, which acts on other orbitals than our DFT code's, gave the d states 1 to 9 points more of the valence edge, in one made the lowest empty state another band's, and moved the d states' centre up by up to 0.4 eV and the anion's p down by up to 0.6 in the five where those were compared, while another choice of orbitals often changes a share by 10 to 60% of itself."}, "notes": ["Our DFT code projects the states on free atoms' orbitals, made orthogonal by Löwdin's method, and our own script averages over energy, so counts and shares are approximate.", "A shell's centre is the mean energy of the middle 80% of its filled states, over all its element's atoms, and its marks are the means around their 10% and 90% points. Its count includes its share of the bonds, so a formally empty shell has one too.", "What a shell has below the lowest energy that is counted, as in the 2s bands of N, O and F, is left out, so its count can be short.", "Energies are from the Fermi level, and states are counted down to −12 eV, or −17 for K 3p. A shell may have gaps between its marks, so its centre is a mean and needn't be a level. Weight in a distant band can pull a mark far out, and the centre too.", "The U lowers the filled states of the shell that it acts on and raises the empty ones, so these figures depend on its size.", "Densities of states are of both spins, and are converged to about 5%, except beside narrow peaks and in dips. Those at the Fermi level are averaged over about 0.1 eV, so beside a steep edge they take in its tail.", "The empty d shell of K isn't projected on, though those of Ca, Sr and Ba are. So the other atoms' figures take in part of that weight, and can read up to about a fifth higher than they would beside one of those three.", "The rest of the states lies in shells that aren't named, such as most elements' outer s, or in no orbital, as between the atoms. Most metals' empty p shells aren't projected on, so their neighbours' counts and shares take in part of that weight.", "These states are calculated without spin–orbit coupling, which would split W 5d.", "The remaining notes are on the crystal's structure and ground state.", "The magnetic orders were compared without spin–orbit coupling, which is strong on W, and can change which is lowest.", "r²SCAN+U can choose the wrong magnetic order, or give one to a crystal that really has none.", "With a U, an order of the d orbitals can distort a crystal far more than it really does."], "caution": "The crystal's structure or ground state is in some doubt; see the notes after the results.", "values": {"filled_shells": {"K 3p": {"electrons_per_atom": 5.9, "centre_eV": -13.79, "lower_mark_eV": -13.9, "upper_mark_eV": -13.7}, "W 5d": {"electrons_per_atom": 3.2, "centre_eV": -6.32, "lower_mark_eV": -8.5, "upper_mark_eV": -1.7}, "Mo 4d": {"electrons_per_atom": 3.8, "centre_eV": -4.72, "lower_mark_eV": -7.7, "upper_mark_eV": -1.1}, "O 2p": {"electrons_per_atom": 4.9, "centre_eV": -5.17, "lower_mark_eV": -7.8, "upper_mark_eV": -3.2}}, "states_at_the_fermi_level_per_eV_per_atom": 0.059, "mean_states_per_eV_per_atom_in_ranges_from_the_fermi_level": {"−1.5 to 0 eV": 0.098, "−0.3 to 0 eV": 0.053, "0 to 0.3 eV": 0.078, "0 to 1.5 eV": 0.24}, "shares_at_the_fermi_level_percent": {"W 5d": 43, "Mo 4d": 28, "O 2p": 25, "the rest": 3}, "states_at_the_fermi_level_per_eV_per_atom_of_its_element": {"W 5d": 0.17, "Mo 4d": 0.34, "O 2p": 0.025}}, "structure": {"cell": {"a": 7.872, "b": 7.859, "c": 15.708}, "sites": [["K", "8f", 0.2522, 0.2496, 0], ["Na", "8f", 0.2602, 0.2498, 0.2522], ["W", "2a", 0, 0, 0.1267], ["W", "2a", 0, 0, 0.3735], ["W", "2a", 0, 0, 0.6257], ["W", "2a", 0, 0, 0.8727], ["W", "2b", 0.5, 0, 0.1273], ["W", "2b", 0.5, 0, 0.6273], ["Mo", "2b", 0.5, 0, 0.3747], ["Mo", "2b", 0.5, 0, 0.8754], ["O", "2a", 0, 0, 0.0025], ["O", "2a", 0, 0, 0.2466], ["O", "2a", 0, 0, 0.5039], ["O", "2a", 0, 0, 0.7495], ["O", "2b", 0.5, 0, 0.0073], ["O", "2b", 0.5, 0, 0.2465], ["O", "2b", 0.5, 0, 0.5081], ["O", "2b", 0.5, 0, 0.7459], ["O", "4c", 0.2377, 0, 0.3727], ["O", "4c", 0.2385, 0, 0.8733], ["O", "4c", 0.2439, 0, 0.6289], ["O", "4c", 0.2522, 0, 0.128], ["O", "4d", 0, 0.2454, 0.8728], ["O", "4d", 0, 0.2462, 0.6273], ["O", "4e", 0.5, 0.2461, 0.1291], ["O", "4e", 0.5, 0.2497, 0.8728]], "relaxed_in": "r²SCAN+U (U = 3 eV on W and 2.7 eV on Mo)", "starting_structure": "a calculated one from the Materials Project"}, "ground_state": {"method": "r²SCAN+U", "program": "our DFT code", "energy_above_hull_meV_per_atom": 31, "magnetic_order": "ferrimagnetic", "kind_of_order_is_decided_in_this_method": false}, "notes_on_the_results": {"notes": ["Within 1.5 eV of the Fermi level the density of states, per eV and atom and averaged over about 0.1 eV, is highest (0.40) at the upper end of that range. Within 1.5 eV of the Fermi level it is lowest (0.043) at −0.35 eV.", "The remaining notes are on the crystal's structure and ground state.", "The crystal's structure is within 0.1 Å of space group Pmm2.", "The crystal's relaxation began in space group Pmm2 with 20 atoms in the primitive cell, and didn't keep that symmetry.", "The magnetic order is undecided, since an order that lay near or below parallel spins in rougher runs has no final run on this structure.", "The electrons with a U may settle in several states, and this is the lowest that a search found in this cell.", "The crystal comes out as a metal with its U, which suits insulators: a U favours moments, and an order of charges or orbitals that would open a gap can be missed."]}, "run_times": {"this_property": ["Our DFT code, r²SCAN+U single point with density of states (40 atoms, 5×5×5 k-mesh, 900-point k-mesh for the density of states, spin-polarised): 16 min on 16 vCPUs (Intel Xeon)."]}}